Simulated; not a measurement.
{"formula": "LiZn(CO3)(OH)", "space_group": "Pmn2_1", "property": "orbital make-up of the electronic states", "method": {"name": "r²SCAN, with Löwdin's projections of the states", "program": "our DFT code", "known_error": "In our tests on 61 crystals, our DFT code and VASP agreed within 0.05 eV on a centre and 1 point on a share nine times in ten, but another choice of orbitals often changes a share by 10 to 60% of itself, and typically moves a centre by 0.1 eV, or by 0.3 for an early metal's d and 0.7 for a metal's p."}, "notes": ["Our DFT code projects the states on free atoms' orbitals, made orthogonal by Löwdin's method, and our own script averages over energy, so counts and shares are approximate.", "A shell's centre is the mean energy of the middle 80% of its filled states, over all its element's atoms, and its marks are the means around their 10% and 90% points. Its count includes its share of the bonds, so a formally empty shell has one too.", "What a shell has below the lowest energy that is counted, as in the 2s bands of N, O and F, is left out, so its count can be short.", "In our tests against measurement (in arXiv:1505.05245 and arXiv:2007.11150), r²SCAN put the d states of Zn and Cd 1.6 to 3.2 eV too high.", "Energies are from the valence-band top, and states are counted down to −12 eV, or −17 for Zn 3d. A shell may have gaps between its marks, so its centre is a mean and needn't be a level. Weight in a distant band can pull a mark far out, and the centre too.", "The shares of the highest filled and the lowest empty state are means over any states that are degenerate with them. Those within 0.3 eV can differ, since a flatter band nearby can outweigh that state.", "The remaining notes are on the crystal's structure and ground state.", "The gap in r²SCAN is typically 20 to 30% too narrow, by our tests."], "caution": "Some of these results are doubtful; see the notes after them.", "values": {"filled_shells": {"Zn 3d": {"electrons_per_atom": 9.9, "centre_eV": -4.05, "lower_mark_eV": -5.5, "upper_mark_eV": -1.9}, "H 1s": {"electrons_per_atom": 0.3, "centre_eV": -6.23, "lower_mark_eV": -7.7, "upper_mark_eV": -3.4}, "C 2p": {"electrons_per_atom": 1.4, "centre_eV": -6.02, "lower_mark_eV": -6.8, "upper_mark_eV": -4.8}, "O 2p": {"electrons_per_atom": 5.0, "centre_eV": -3.26, "lower_mark_eV": -7.0, "upper_mark_eV": -0.7}}, "shares_within_0.3_eV_of_the_valence_band_top_percent": {"O 2p": 90, "Zn 3d": 9, "the rest": 1}, "shares_within_0.3_eV_of_the_conduction_band_bottom_percent": {"O 2p": 5, "H 1s": 4, "C 2p": 1, "the rest": 91}, "shares_of_the_highest_filled_state_percent": {"O 2p": 89, "Zn 3d": 10, "the rest": 1}, "shares_of_the_lowest_empty_state_percent": {"H 1s": 4, "O 2p": 3, "the rest": 93}}, "structure": {"cell": {"a": 3.305, "b": 5.292, "c": 9.531}, "sites": [["Li", "2a", 0, 0.1668, 0], ["Zn", "2a", 0, 0.4295, 0.338], ["H", "2a", 0, 0.6283, 0.029], ["C", "2a", 0, 0.9413, 0.2715], ["O", "2a", 0, 0.1485, 0.1996], ["O", "2a", 0, 0.5258, 0.9436], ["O", "2a", 0, 0.728, 0.2079], ["O", "2a", 0, 0.9549, 0.4061]], "relaxed_in": "r²SCAN", "starting_structure": "a calculated one from the Open Quantum Materials Database"}, "ground_state": {"method": "r²SCAN", "program": "our DFT code", "energy_above_hull_meV_per_atom": 0, "magnetic_order": "none"}, "notes_on_the_results": {"notes": ["The rest of the states lies in shells that aren't named, such as most elements' outer s, or in no orbital, as between the atoms. At the conduction-band bottom it is so large that the named shells are a poor description. Most metals' empty p shells aren't projected on, so their neighbours' counts and shares take in part of that weight."]}, "run_times": {"this_property": ["Our DFT code, r²SCAN single point with density of states (16 atoms, 120 k-points, 1,122-point k-mesh for the density of states): 21 s on 16 vCPUs (AMD EPYC)."]}}